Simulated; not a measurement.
{"formula": "La4Mg7Si6", "space_group": "C2/m", "property": "electric field gradients and quadrupole couplings", "method": {"name": "r²SCAN", "program": "dft", "known_error": "In our tests on 74 crystals, none a known magnet or with a U, 83 quadrupole couplings lay typically 10% from the measured ones, but small ones can be far off, and in four salts with nearly degenerate d orbitals Fe's Mössbauer splittings were mostly 1.6 to 3 times too large."}, "notes": ["The gradients are for atoms at rest. Vzz is the tensor's principal value of largest size. A coupling is the size of eQVzz/h, for the isotope's tabulated quadrupole moment Q (Stone, IAEA, INDC(NDS)-0833, 2021). A site's number counts its element's sites in the structure's order.", "The gradients are those of the magnetic state, whose order, uneven filling of the orbitals or slight distortion can give a site a gradient or an asymmetry that the structure's symmetry forbids. Where it makes a site's atoms differ, the largest is given. An NQR line leaves out the hyperfine field of that order, which would split it."], "caution": "Some of these results are doubtful; see the notes after them.", "values": {"sites": {"La1": {"Vzz_1e21_V_per_m2": -1.97, "asymmetry": 0.49, "Vzz_axis": "at 45° to its shortest bond (to Si)", "isotope": "139La", "quadrupole_coupling_size_MHz": 9.81, "highest_NQR_line_MHz": 2.05}, "La2": {"Vzz_1e21_V_per_m2": 6.91, "asymmetry": 0.09, "Vzz_axis": "towards a neighbouring Si", "isotope": "139La", "quadrupole_coupling_size_MHz": 34.4, "highest_NQR_line_MHz": 7.36}, "Mg1": {"Vzz_1e21_V_per_m2": 1.73, "asymmetry": 0.18, "isotope": "25Mg", "quadrupole_coupling_size_MHz": 8.33, "highest_NQR_line_MHz": 2.48}, "Mg2": {"Vzz_1e21_V_per_m2": 1.56, "asymmetry": 0.79, "isotope": "25Mg", "quadrupole_coupling_size_MHz": 7.51, "highest_NQR_line_MHz": 2.06}, "Mg3": {"Vzz_1e21_V_per_m2": -0.38, "asymmetry": 0.24, "isotope": "25Mg", "quadrupole_coupling_size_MHz": 1.85, "highest_NQR_line_MHz": 0.548}, "Mg4": {"Vzz_1e21_V_per_m2": -1.22, "asymmetry": 0.9, "isotope": "25Mg", "quadrupole_coupling_size_MHz": 5.88, "highest_NQR_line_MHz": 1.58}, "Si1": {"Vzz_1e21_V_per_m2": -2.19, "asymmetry": 0.84}, "Si2": {"Vzz_1e21_V_per_m2": -1.63, "asymmetry": 0.79}, "Si3": {"Vzz_1e21_V_per_m2": 2.14, "asymmetry": 0.19}}}, "structure": {"cell": {"a": 16.803, "b": 4.447, "c": 12.591, "beta": 122.2}, "sites": [["La", "4i", 0.1301, 0, 0.3405], ["La", "4i", 0.2334, 0, 0.1111], ["Mg", "2a", 0, 0, 0], ["Mg", "4i", 0.1885, 0, 0.6565], ["Mg", "4i", 0.4416, 0, 0.1073], ["Mg", "4i", 0.4615, 0, 0.3625], ["Si", "4i", 0.1052, 0, 0.8087], ["Si", "4i", 0.352, 0, 0.4702], ["Si", "4i", 0.3808, 0, 0.8526]], "relaxed_in": "r²SCAN", "starting_structure": "a guess, made by putting other elements into another crystal's structure, and relaxing or resizing it with learned potentials"}, "ground_state": {"method": "r²SCAN", "program": "dft", "energy_above_hull_meV_per_atom": 8, "magnetic_order": "ferromagnetic", "kind_of_order_is_decided_in_this_method": false}, "notes_on_the_results": {"notes": ["At Mg1, Mg2, Mg3, Mg4, Si1, Si2 and Si3, a coarser mesh of k-points may change the gradient by up to a quarter, or by 0.04 × 10²¹ V/m² where it is small.", "Where the asymmetry is near 1, Vzz's sign and axis say little.", "The remaining notes are on the crystal's structure and ground state.", "The magnetic order is undecided, since a rougher run with opposed spins, which are slight within the atomic spheres, ended near or below parallel spins and wasn't followed up. DFT often gives a metal weak moments that the real one lacks, so this one's may not be real."]}, "run_times": {"this_property": ["r²SCAN single point with electric field gradients, 2 runs (17 atoms, spin-polarised): 55 s (240 k-points) and 98 s (480 k-points) on 16 vCPUs (AMD EPYC)."]}}